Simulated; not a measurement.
{"material": "amorphous In₈₉Hf₁₁ oxide", "nominal_atomic_percent": {"Hf": 4.31, "In": 34.83, "O": 60.86}, "how_its_cells_were_made": "The learned potential PET-MAD-S 1.6 cooled 6 melts of about 98 atoms (starting temperature 3100 to 3500 K) at 70 to 220 K/ps, with its pressure corrected to DFT's, to 45% of their starting temperature, and then to 300 K in a few ps. VASP, in r²SCAN+rVV10 without spin, then relaxed each glass's atoms and volume at 0 K. Springs kept the hot anions from pairing. So fast a quench leaves more disorder than a real glass has, and the composition may really crystallise or unmix.", "cell": "Number 4 of 5. One cell's values scatter about the glass's.", "atoms_in_the_cell": {"Hf": 4, "In": 34, "O": 59}, "structure": {"method": "A learned potential's quench, last relaxed in r²SCAN+rVV10 by our DFT code.", "cubic_cell_side_angstrom": 10.925, "positions_angstrom": {"Hf": [[0.2, 9.69, 9.32], [8.24, 7.47, 9.04], [1.45, 6.16, 2.31], [6.65, 9.96, 3.79]], "In": [[7.29, 0.33, 9.99], [3.24, 8.61, 3.35], [7.48, 5.35, 0.47], [9.25, 1.42, 7.57], [0.7, 3.18, 5.12], [7.08, 3.79, 4.98], [9.53, 8.33, 1.79], [0.9, 10.29, 1.68], [4.12, 4.08, 7.04], [1.99, 5.93, 9.18], [4.19, 3.98, 3.86], [1.04, 2.66, 8.93], [4.39, 2.6, 10.07], [3.14, 9.8, 7.24], [1.78, 6.26, 5.79], [2.96, 0.72, 4.58], [2.87, 8.47, 10.61], [6.33, 8.34, 0.7], [1.68, 2.84, 1.76], [7.0, 3.77, 8.7], [9.77, 1.87, 0.21], [4.58, 5.46, 0.77], [10.31, 5.13, 10.66], [0.42, 9.91, 5.59], [9.61, 4.58, 3.1], [5.06, 7.05, 8.42], [5.68, 1.11, 6.72], [9.52, 7.01, 5.23], [9.81, 0.86, 3.76], [7.85, 9.51, 6.74], [3.94, 0.15, 1.12], [6.46, 6.82, 3.94], [9.71, 4.69, 7.32], [6.69, 1.71, 2.06]], "O": [[0.38, 7.87, 5.73], [3.19, 4.81, 2.08], [8.36, 2.26, 9.45], [0.77, 4.25, 3.03], [5.22, 8.44, 3.74], [2.59, 4.15, 5.57], [3.05, 1.99, 0.51], [3.1, 6.26, 7.4], [9.46, 9.06, 8.45], [9.01, 6.63, 7.26], [7.37, 0.35, 7.86], [2.89, 3.63, 8.85], [9.07, 6.9, 0.2], [5.41, 5.33, 4.89], [1.24, 5.77, 0.36], [5.35, 0.21, 2.77], [5.66, 5.14, 7.87], [10.84, 5.17, 5.57], [5.83, 4.03, 10.79], [7.89, 8.35, 4.91], [0.08, 1.36, 1.95], [1.23, 7.93, 9.38], [0.85, 1.06, 4.85], [5.56, 1.03, 0.04], [1.16, 10.21, 7.59], [10.38, 9.56, 0.35], [10.69, 0.91, 9.32], [3.0, 2.38, 3.39], [2.62, 9.55, 5.21], [0.3, 4.86, 8.75], [10.85, 2.75, 7.14], [3.61, 0.79, 6.59], [7.51, 9.23, 10.21], [2.06, 10.4, 10.75], [0.42, 3.2, 10.88], [1.89, 8.09, 1.72], [10.51, 9.75, 3.33], [2.67, 10.58, 2.74], [8.17, 5.55, 4.29], [8.07, 3.35, 6.84], [8.18, 0.85, 0.93], [8.49, 5.15, 9.36], [6.16, 6.35, 1.83], [6.12, 10.31, 5.69], [9.52, 2.9, 4.33], [7.58, 8.76, 2.32], [7.77, 0.72, 3.68], [10.4, 6.65, 2.85], [4.09, 8.9, 8.76], [4.42, 8.99, 0.99], [5.39, 2.44, 8.3], [6.26, 3.47, 2.98], [8.99, 4.08, 1.17], [2.57, 6.69, 3.94], [5.28, 2.81, 5.58], [3.74, 6.53, 10.18], [9.45, 10.85, 6.02], [6.47, 6.8, 10.13], [6.8, 8.03, 7.76]]}}, "density": {"method": "The volume that VASP's r²SCAN+rVV10 gave after the learned potential's quench.", "known_error": "It was 4% from the measured density (root mean square) in 45 oxide glasses and dense films.", "g_per_cm3": 7.08}, "thermal_conductivity": {"method": "Calculated by the harmonic theory of Allen and Feldman, in r²SCAN+rVV10 without spin, by our plane-wave PAW DFT code. That relaxed the cell's atoms again at its volume, to 0.003 eV/Å, and found its force constants by perturbation theory, at 500 eV and Γ. They were interpolated to 4×4×4 wavevectors, with the long-ranged forces of the Born charges. A mode's diffusivity sums its couplings to the others by the heat flux, and we gave that sum's delta function a Gaussian's standard deviation of 1 meV, which is four spacings of the lower half of the modes. The modes have Bose–Einstein statistics, and the structure is frozen at every temperature. Anharmonicity, the long free paths of sound waves, any electrons' heat and a film's interfaces are left out.", "known_error": "It usually reads low, and it failed its check on films. For about 55 bulk oxide glasses at room temperature, it gave a median 0.8 of the measured value, and 0.65 to 1.1 for eight in ten. About a quarter of those were measured as diffusivities, which we multiplied by our own heat capacities. For 19 oxide and nitride films the median was 0.8 too, but that range was 0.5 to 1.6, and it predicted the changes between one laboratory's films no better than assuming none. In–Zn and In–Ga–Zn oxides read 0.45 to 0.75, and no oxide of Hf or Zr could be checked. Other temperatures are nearly unchecked, and the cold values can be much lower still, as Si₃N₄'s was at 100 K.", "at_300_k_w_per_m_k": 0.768, "along_x_y_and_z_at_300_k_w_per_m_k": [0.801, 0.769, 0.732], "by_temperature_w_per_m_k": {"100 K": 0.432, "150 K": 0.566, "200 K": 0.659, "250 K": 0.724, "300 K": 0.768, "400 K": 0.82, "500 K": 0.849, "600 K": 0.865}}, "dielectric_response": {"method": "Perturbation theory in r²SCAN+rVV10 by our DFT code, on a shifted 2×2×2 mesh, with the ions' part from the harmonic modes at Γ. One soft mode can dominate that part in a cell.", "known_error": "These weren't themselves checked against measurements. In 356 oxide cells both constants were a median 2% above those of a method in VASP, whose static constant erred by about 25% against measured oxides. That one was 1.6 to 1.8 times too high for five of nine films with much La or Zr, and only 0.4 to 0.6 of the four highest measured constants, those of Nb₂O₅, SrTa₂O₆, LaLuO₃ and a bismuth borate.", "electronic_dielectric_constant": 4.41, "static_dielectric_constant": 16.6, "mean_born_charges_e": {"Hf": 5.0, "In": 3.25, "O": -2.21}}, "notes_on_the_results": {"remarks": ["2 of the 6 melts showed Bragg peaks at first, and ended amorphous only when cooled again, faster.", "One melt gave no relaxation. The relaxation stalled."]}, "run_times": ["r²SCAN+rVV10 relaxation, perturbation theory with a field and Allen–Feldman sums in our DFT code (97 atoms): 699 s on 16 vCPUs (AMD EPYC)."]}